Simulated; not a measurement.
{"formula": "ZnAl2Te4", "space_group": "I-4", "property": "lattice thermal conductivity", "of": {"temperature_K": 600}, "method": {"name": "the phonons' Boltzmann equation with three-phonon, four-phonon and isotope scattering, and wave-like tunnelling between branches, on forces from r²SCAN+rVV10", "program": "The DFT code, phono3py 4.13 and FourPhonon 1.3, with our own scripts for the force constants", "known_error": "In our test of r²SCAN near 300 K on 44 crystals that are bonded in three dimensions, it lay typically 13% above single crystals' measured values and 50% above polycrystals', and one in ten was off by a factor of 2."}, "notes": ["The conductivity is a mean over directions, for the perfect lattice as it is at 0 K, whether or not that survives to this temperature.", "The force constants were fitted to the forces in 206 randomly displaced supercells, with Born charges found by perturbation theory with r²SCAN.", "The strongest bonds set the cubic forces' share, which says little of a loosely held atom.", "The carriers' medians are weighted by the heat that each mode carries, and that of the free path needn't be the product of the other two. These medians follow whichever modes still carry the heat, so more scattering can raise them.", "Branches are counted from the lowest at each wavevector.", "The phonons' mesh has 1,694 wavevectors, and a listed mode's share of the heat is that of all its equivalent wavevectors together. The modes nearest Γ also stand for the longer waves that the mesh misses, so their shares, and those of the lowest frequencies, depend on the mesh.", "Tunnelling between branches is in the conductivity, and is left out of the shares of the heat and of the medians.", "The grains' walls are taken to scatter every phonon. The values by axis within one grain have the bulk crystal's tunnelling.", "Wavevectors q are in the reciprocal axes of the conventional cell.", "The values leave out spin–orbit coupling.", "The remaining notes are on the crystal's structure and ground state.", "The gap in r²SCAN+rVV10 is typically 20 to 30% too narrow, by our tests.", "With spin–orbit coupling a gap in r²SCAN+rVV10 is usually too narrow, so it needn't be nearer the real one than the gap without."], "structure": {"cell": {"a": 6, "c": 11.829}, "sites": [["Zn", "2a", 0, 0, 0], ["Al", "2b", 0, 0, 0.5], ["Al", "2c", 0, 0.5, 0.25], ["Te", "8g", 0.2349, 0.2617, 0.6328]], "relaxed_in": "r²SCAN+rVV10", "starting_structure": "a calculated one from the Materials Project"}, "values": {"conductivity_W_per_m_K": 2.9, "conductivity_by_axis_W_per_m_K": {"a": 2.9, "b": 2.9, "c": 3.1}, "isotopically_pure_conductivity_W_per_m_K": 3.0, "conductivity_in_100_nm_grains_W_per_m_K": 1.9, "conductivity_by_axis_within_one_100_nm_grain_W_per_m_K": {"a": 1.9, "b": 1.9, "c": 2.0}, "frequency_below_which_heat_is_carried_in_100_nm_grains_cm-1": {"50%": 42, "90%": 82}, "percent_of_heat_by_the_lowest_three_branches_in_100_nm_grains": 73, "lattice_thermal_diffusivity_mm2_per_s": 2.2, "isochoric_heat_capacity_MJ_per_m3_K": 1.34, "heat_carriers": {"median_free_path_nm": 45, "median_speed_km_per_s": 1.9, "median_lifetime_ps": 21, "percent_of_heat_capacity_that_carries_half_the_heat": 1.4}, "frequency_below_which_heat_is_carried_cm-1": {"50%": 35, "90%": 75}, "percent_of_heat_by_frequency_cm-1": {"0 to 20": 20, "20 to 30": 18, "30 to 40": 21, "40 to 50": 17, "50 to 60": 6, "60 to 70": 5, "70 to 80": 6, "80 to 90": 3, "over 90": 4}, "percent_of_heat_by_branch": {"1": 32, "2": 28, "3": 21, "4": 2, "5": 2, "6": 4, "7 to 21": 11}, "modes_that_carry_the_most_heat": [{"branch": 3, "at": "q = (1/11, 0, 0)", "equivalent_wavevectors": 4, "frequency_cm-1": 17, "speed_km_per_s": 3.3, "lifetime_ps": 78, "percent_of_heat": 2.8}, {"branch": 3, "at": "q = (1/11, 0, 1/7)", "equivalent_wavevectors": 8, "frequency_cm-1": 24, "speed_km_per_s": 3.6, "lifetime_ps": 37, "percent_of_heat": 2.5}, {"branch": 1, "at": "q = (1/11, 0, 1/7)", "equivalent_wavevectors": 8, "frequency_cm-1": 11, "speed_km_per_s": 1.8, "lifetime_ps": 130, "percent_of_heat": 2.1}, {"branch": 1, "at": "q = (1/11, 0, 0)", "equivalent_wavevectors": 4, "frequency_cm-1": 12, "speed_km_per_s": 2.4, "lifetime_ps": 96, "percent_of_heat": 1.8}, {"branch": 2, "at": "q = (1/11, 0, 1/7)", "equivalent_wavevectors": 8, "frequency_cm-1": 17, "speed_km_per_s": 2.5, "lifetime_ps": 54, "percent_of_heat": 1.7}, {"branch": 2, "at": "q = (1/11, 0, 0)", "equivalent_wavevectors": 4, "frequency_cm-1": 13, "speed_km_per_s": 2.4, "lifetime_ps": 91, "percent_of_heat": 1.7}, {"branch": 2, "at": "q = (1/11, 1/11, 1/7)", "equivalent_wavevectors": 8, "frequency_cm-1": 16, "speed_km_per_s": 2.1, "lifetime_ps": 70, "percent_of_heat": 1.5}, {"branch": 3, "at": "q = (0, 0, 1/7)", "equivalent_wavevectors": 2, "frequency_cm-1": 14, "speed_km_per_s": 3.4, "lifetime_ps": 110, "percent_of_heat": 1.5}], "heat_capacity_weighted_anharmonic_linewidth_percent_of_frequency": 1.9, "cubic_forces_at_classical_thermal_displacements_percent_of_harmonic": 26, "four_phonon_percent_of_heat_carrying_phonons_scattering": 15, "tunnelling_percent_of_conductivity": 2}, "ground_state": {"method": "r²SCAN+rVV10", "program": "dft", "energy_above_hull_meV_per_atom": 0, "magnetic_order": "none"}, "notes_on_the_results": {"notes": ["The conductivity would be 20% higher without four-phonon scattering, and 2% lower in the relaxation-time approximation.", "Our own correction for the longest sound waves, which phono3py's mesh samples poorly, gives 9% of the conductivity.", "Tunnelling isn't calculated again for the mean values without four-phonon scattering, with one isotope of each element and in grains, but is held at 0.07 W/(m K).", "By the fitted force constants, the lowest optical mode at Γ is 64 cm⁻¹, moving the atoms mostly perpendicular to c, with 78% of its kinetic energy on Te and 18% on Zn; and the lowest mode of the waves that double the cell, at q = (1/2, 1/2, 0), is 39 cm⁻¹, with 78% of its kinetic energy on Te and 14% on Zn. Under 40 cm⁻¹ the fit can be off by tens of cm⁻¹, and can hide a weak instability.", "A separate calculation of its harmonic spectrum, by frozen waves, found no imaginary mode at its own wavevectors."]}, "run_times": {"this_property": ["Drawing of randomly displaced supercells: 1 s on 4 vCPUs (AMD EPYC).", "r²SCAN+rVV10 single point, 162 runs: from 7 s (35 atoms, 6 k-points) to 26 s (35 atoms, 12 k-points) on 16 vCPUs (AMD EPYC), summing to 31 min.", "r²SCAN+rVV10 single point, 48 runs (21 atoms): from 17 s to 22 s (both of those: 12 k-points) on 4 vCPUs (AMD EPYC), summing to 16 min.", "r²SCAN DFPT permittivity and Born charges with their ground state (7 atoms, 75 k-points, 7×7×7 k-mesh for the density and further k-points of its own for the field's response): 25 s on 16 vCPUs (AMD EPYC).", "phono3py and FourPhonon, phonon Boltzmann transport with three-phonon scattering and randomly sampled four-phonon processes, after a fit of force constants to given forces (7 atoms, 1,694 three-phonon q-points): 3.6 min on 16 vCPUs (AMD EPYC).", "Together these used 10 vCPU-hours."]}}